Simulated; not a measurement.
{"formula": "RbAgNpTe3", "space_group": "Cmcm", "property": "effective masses", "method": {"name": "r²SCAN+rVV10 without spin–orbit coupling or phonons, as the bare bands' conductivity masses, averaged over each edge's carriers at 300 K", "program": "The DFT code and BoltzTraP2 26.3.1", "known_error": "We have no test on magnets or on bands as narrow as its electrons', whose masses depend strongly on the functional, and whose real carriers often hop as small polarons."}, "notes": ["A carrier's mass is the harmonic mean over directions.", "The distance to the next band is the least at one k-point, among the states within 0.1 eV of the edge.", "The moments are held in their order, which a real crystal may have lost at 300 K. Another order, even of nearly the same energy, can halve or double a heavy mass.", "In reality an actinide's 5f bands are much changed by spin–orbit coupling and by correlation, which are left out, so the figures for any edge that is made of them are only a rough guide.", "The remaining notes are on the crystal's structure and ground state.", "A partly filled 5f shell has several states in r²SCAN, and a calculation can end in one that is up to 0.1 eV per atom above the lowest, with another gap and another ranking of the magnetic orders.", "The ground state's moments on neptunium are the spins alone, without the orbital moments that spin–orbit coupling brings. The real moments on neptunium, and their order, may be quite different, or they may vanish.", "With moments on an open 5f shell, the gap in r²SCAN+rVV10 was typically one to two thirds of HSE06's in our tests, both without spin–orbit coupling, which may narrow them.", "r²SCAN+rVV10 can choose the wrong magnetic order, or give one to a crystal that really has none."], "caution": "Some of these results are doubtful; see the notes after them.", "values": {"electron_mass_mₑ": 5.4, "electron_masses_by_direction_mₑ": {"along a": 2.5, "along c": 12, "along b": 12}, "electron_density_of_states_mass_mₑ": 11, "effective_density_of_conduction_states_at_300_K_per_cm3": 8.9e+20, "distance_to_the_next_conduction_band_of_its_spin_eV": 0.0, "hole_mass_mₑ": 1.7, "hole_masses_by_direction_mₑ": {"along a": 0.71, "along c": 2.8, "along b": 38}, "hole_density_of_states_mass_mₑ": 3.7, "effective_density_of_valence_states_at_300_K_per_cm3": 1.8e+20, "distance_to_the_next_valence_band_of_its_spin_eV": 0.0}, "structure": {"cell": {"a": 4.463, "b": 15.742, "c": 11.515}, "sites": [["Rb", "4c", 0, 0.2488, 0.25], ["Ag", "4c", 0, 0.5391, 0.25], ["Np", "4a", 0, 0, 0], ["Te", "4c", 0, 0.9319, 0.25], ["Te", "8f", 0, 0.3689, 0.5454]], "relaxed_in": "r²SCAN+rVV10", "starting_structure": "a calculated one from the Open Quantum Materials Database"}, "ground_state": {"method": "r²SCAN+rVV10", "program": "dft", "energy_above_hull_meV_per_atom": 1, "magnetic_order": "antiferromagnetic"}, "notes_on_the_results": {"notes": ["The gap of these bands, 0.77 eV, is well under HSE06's, 1.29, so their edges may be other states than the real ones, or have other shapes.", "The magnetic cell is twice as large as the crystal's primitive cell. That folds the bands, so the next band can be the same one, brought from another wavevector.", "The remaining notes are on the crystal's structure and ground state.", "The ground state's band edges weren't searched for again with spin–orbit coupling, so its gap with that may be too wide."]}, "run_times": {"this_property": ["r²SCAN+rVV10 single point with band energies, 9 runs (24 atoms, 60 k-points, spin-polarised): from 3.3 min (bands at 26 k-points) to 17 min (bands at 126 k-points) on 16 vCPUs (Intel Xeon), summing to 87 min.", "BoltzTraP2, band interpolation and Boltzmann transport (24 atoms, 28 bands, 567 irreducible k-points): 23 s on 4 vCPUs (AMD EPYC).", "Together these used 23 vCPU-hours."]}}